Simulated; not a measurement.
{"formula": "HfTcRhSn", "space_group": "F-43m", "property": "orbital make-up of the electronic states", "method": {"name": "r²SCAN, with Löwdin's projections of the states", "program": "our DFT code", "known_error": "In our tests on 61 crystals, our DFT code and VASP agreed within 0.05 eV on a centre and 1 point on a share nine times in ten, but another choice of orbitals often changes a share by 10 to 60% of itself, and typically moves a centre by 0.1 eV, or by 0.3 for an early metal's d and 0.7 for a metal's p."}, "notes": ["Our DFT code projects the states on free atoms' orbitals, made orthogonal by Löwdin's method, and our own script averages over energy, so counts and shares are approximate.", "A shell's centre is the mean energy of the middle 80% of its filled states, over all its element's atoms, and its marks are the means around their 10% and 90% points. Its count includes its share of the bonds, so a formally empty shell has one too.", "Energies are from the Fermi level, and states are counted down to −12 eV, or −17 for Hf 5d, Sn 5s and Sn 5p. A shell may have gaps between its marks, so its centre is a mean and needn't be a level. Weight in a distant band can pull a mark far out, and the centre too.", "Densities of states are of both spins, and are converged to about 5%, except beside narrow peaks and in dips. Those at the Fermi level are averaged over about 0.1 eV, so beside a steep edge they take in its tail.", "The rest of the states lies in shells that aren't named, such as most elements' outer s, or in no orbital, as between the atoms. Most metals' empty p shells aren't projected on, so their neighbours' counts and shares take in part of that weight.", "These states are calculated without spin–orbit coupling, which would split Hf 5d and Sn 5p."], "caution": "Some of these results are doubtful; see the notes after them.", "values": {"filled_shells": {"Hf 5d": {"electrons_per_atom": 2.9, "centre_eV": -3.36, "lower_mark_eV": -6.6, "upper_mark_eV": -1.3}, "Tc 4d": {"electrons_per_atom": 6.5, "centre_eV": -2.32, "lower_mark_eV": -4.8, "upper_mark_eV": -1.3}, "Rh 4d": {"electrons_per_atom": 8.3, "centre_eV": -3.67, "lower_mark_eV": -5.2, "upper_mark_eV": -2.0}, "Sn 5s": {"electrons_per_atom": 1.2, "centre_eV": -9.25, "lower_mark_eV": -10.2, "upper_mark_eV": -4.9}, "Sn 5p": {"electrons_per_atom": 2.7, "centre_eV": -4.57, "lower_mark_eV": -6.3, "upper_mark_eV": -2.1}}, "states_at_the_fermi_level_per_eV_per_atom": 0.036, "mean_states_per_eV_per_atom_in_ranges_from_the_fermi_level": {"−1.5 to 0 eV": 0.46, "−0.3 to 0 eV": 0.012, "0 to 0.3 eV": 0.52, "0 to 1.5 eV": 0.68}, "shares_at_the_fermi_level_percent": {"Rh 4d": 40, "Tc 4d": 28, "Hf 5d": 17, "Sn 5p": 6, "the rest": 8}, "states_at_the_fermi_level_per_eV_per_atom_of_its_element": {"Hf 5d": 0.025, "Tc 4d": 0.041, "Rh 4d": 0.058, "Sn 5s": 0.0, "Sn 5p": 0.009}}, "structure": {"cell": {"a": 6.443}, "sites": [["Hf", "4a", 0, 0, 0], ["Tc", "4c", 0.25, 0.25, 0.25], ["Rh", "4d", 0.75, 0.75, 0.75], ["Sn", "4b", 0.5, 0.5, 0.5]], "relaxed_in": "r²SCAN", "starting_structure": "a calculated one from the Alexandria database"}, "ground_state": {"method": "r²SCAN", "program": "our DFT code", "energy_above_hull_meV_per_atom": 0, "magnetic_order": "none"}, "notes_on_the_results": {"notes": ["Averaged over about 0.1 eV, the curve that gives the ranges' means has 0.110 at its own Fermi level, so the figures at the Fermi level depend much on how the states are smeared and sampled.", "Within 1.5 eV of the Fermi level the density of states, per eV and atom and averaged over about 0.1 eV, is highest (1.58) at the lower end of that range. Within 1.5 eV of the Fermi level it is lowest (0.015) at −0.15 eV.", "The remaining notes are on the crystal's structure and ground state.", "The ground state's bands, in r²SCAN, touch or overlap only slightly, and that functional can close a real gap."]}, "run_times": {"this_property": ["Our DFT code, r²SCAN single point with density of states (4 atoms, 10×10×10 k-mesh, 18×18×18 k-mesh for the density of states): 25 s on 4 vCPUs (Intel Xeon)."]}}